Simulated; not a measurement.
{"formula": "Ca4AuSn3", "space_group": "Pmm2", "property": "Bader charges", "method": {"name": "r²SCAN, with Bader's analysis of the density", "program": "our DFT code", "known_error": "In our tests on over 100 crystals, our DFT code's and VASP's mean charges of an element differed by 0.01 e in the median, and by about 0.3 e at most, in perchlorates, where our DFT code's match a calculation with all the electrons."}, "notes": ["Sites are numbered by element in the order of the structure's list, and are given only where an element's atoms differ by 0.05 e or more.", "A Bader charge is not an oxidation state: in a salt it's usually smaller, and in an alloy it also counts how the atoms share the space.", "Our own script averages the atoms' charges, and gives any maximum of the density on a bond between two like atoms of a non-metal or metalloid to those atoms.", "Electrons between the atoms, as in an electride, count as an atom's unless the density has a maximum there.", "The values leave out spin–orbit coupling."], "values": {"mean_charges_e": {"Ca": 1.38, "Au": -1.7, "Sn": -1.27}, "charges_of_unlike_sites_e": {"Sn1": -1.28, "Sn2": -1.23, "Sn3": -1.3}, "mean_basin_volumes_Å3": {"Ca": 16.0, "Au": 41.3, "Sn": 43.2}}, "structure": {"cell": {"a": 4.409, "b": 4.679, "c": 11.381}, "sites": [["Ca", "1a", 0, 0, 0], ["Ca", "1b", 0, 0.5, 0.4765], ["Ca", "1c", 0.5, 0, 0.7082], ["Ca", "1d", 0.5, 0.5, 0.2147], ["Au", "1a", 0, 0, 0.2697], ["Sn", "1b", 0, 0.5, 0.7656], ["Sn", "1c", 0.5, 0, 0.4226], ["Sn", "1d", 0.5, 0.5, 0.9305]], "relaxed_in": "r²SCAN", "starting_structure": "a calculated one from the Alexandria database"}, "ground_state": {"method": "r²SCAN", "program": "our DFT code", "energy_above_hull_meV_per_atom": 52, "magnetic_order": "none"}, "run_times": {"this_property": ["Our DFT code, r²SCAN single point with Bader charges (8 atoms, 384 k-points): 44 s on 4 vCPUs (Intel Xeon)."]}}